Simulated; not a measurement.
{"formula": "PrZn2PN4", "space_group": "I-42m", "property": "relaxed structure and formation energy", "method": {"name": "r²SCAN", "program": "our DFT code", "known_error": "On compounds of trivalent lanthanides with 4f in the core in our tests, it missed measured volumes by 1.5% and five formation enthalpies by 0.1 eV per atom on average. Its competing phases and elements may have used any of our builds. Put on one zero, their energies agreed within 0.13 meV per atom in nine of ten, but about one magnetic run in fifty ended in another state."}, "notes": ["A learned potential took the relaxation's first steps, and DFT finished it. No distortion of lower symmetry was looked for, except any that an order of spins or orbitals brings, so the crystal may be unstable against one.", "The hull is built from a list of measured and predicted phases of these elements, in the same method. Most of those were relaxed by a learned potential and then loosely by DFT, which in a few left the potential's cell as it was.", "Our list of phases has no other structure of this formula, so none was compared.", "Pr is calculated as trivalent, with its 4f electrons held in the core, so their moment and levels are left out. Its PAW file is pslibrary's, regenerated with an added f projector that was set by agreement with VASP.", "Holding 4f in the core leaves false steps in formation energy from one lanthanide to the next. The energy above the hull mostly cancels these steps. A frozen 4f shell overstates the lanthanides' contraction. In our r²SCAN tests against measured cells, insulators' volumes were typically 2% too large with Pr or Nd and 1 to 2% too small with Dy to Tm, against 0.5% too large with Y, La or Lu.", "The gap in r²SCAN is usually too narrow, but the 4f levels that are left out, above all Pr's and Tb's, can really lie inside a wide gap, and make the real one narrower still."], "structure": {"cell": {"a": 5.224, "c": 6.896}, "sites": [["Pr", "2a", 0, 0, 0], ["Zn", "4d", 0, 0.5, 0.25], ["P", "2b", 0, 0, 0.5], ["N", "8i", 0.1849, 0.1849, 0.3638]], "relaxed_in": "r²SCAN", "before_relaxation": {"source": "a calculated one from the Alexandria database", "space_group": "I-42m", "cell": {"a": 5.25, "c": 6.991}, "sites": [["Pr", "2a", 0, 0, 0], ["Zn", "4d", 0, 0.5, 0.25], ["P", "2b", 0, 0, 0.5], ["N", "8i", 0.1857, 0.1857, 0.3657]]}}, "values": {"formation_energy_eV_per_atom": -0.848, "energy_above_hull_meV_per_atom": 0, "band_gap_eV": 2.55, "gap_is_direct": false, "least_direct_gap_eV": 2.88, "density_g_per_cm3": 6.33, "volume_Å3_per_atom": 11.76, "magnetic_order_without_4f_moments": "none", "dimensions_of_bonding": 3, "is_polar": false, "nearest_neighbours_Å": {"P–N": 1.66, "Zn–N": 2.06, "Pr–N": 2.51}, "neighbours": {"Pr": "8 N (4 at 2.51 and 4 at 2.86 Å) and 8 Zn at 3.13 Å [distorted PrN₈ triangular dodecahedron]", "Zn": "4 N at 2.06 Å and 4 Pr at 3.13 Å", "P": "4 N at 1.66 Å", "N": "1 P at 1.66 Å, 2 Zn at 2.06 Å and 2 Pr at 2.51 and 2.86 Å"}, "shortest_distances_of_other_pairs_Å": {"Zn–Zn": 3.45}, "lowest_mixture_of_other_formulas": [{"formula": "Zn2PN3", "space_group": "Cmc2_1", "share_of_atoms": 0.75, "formation_energy_eV_per_atom": -0.546, "structure_is_from": "the Materials Project"}, {"formula": "PrN", "space_group": "Fm-3m", "share_of_atoms": 0.25, "formation_energy_eV_per_atom": -1.501, "structure_is_from": "the Materials Project"}], "energy_above_that_mixture_meV_per_atom": -63}, "notes_on_the_results": {"notes": ["Through its 8 N, Pr shares edges with 8 Zn and 2 P, and corners with 8 Pr and 4 P. Through its 4 N, Zn shares edges with 4 Pr, and corners with 4 Zn (Zn–N–Zn 127°) and 4 P. Through its 4 N, P shares edges with 2 Pr, and corners with 4 Pr and 8 Zn.", "The formation energy is relative to double hcp Pr, hcp Zn, black P (measured enthalpies usually start from red P or else from white P, which lies higher) and N₂ molecules.", "No moments survive from a start with parallel spins.", "The band gap is indirect, from the zone-boundary point k = (0.5, 0.5, 0) to Γ. The least direct gap lies at the zone-boundary point k = (0, 0, 1). Here k is in the reciprocal axes of the conventional cell."]}, "run_times": {"relaxation_and_ground_state": ["The learned potential PET-OMat, first guess at the structure, which DFT may not use (8 atoms): 7 s on 4 vCPUs (AMD EPYC).", "Our DFT code, r²SCAN single point, 2 runs (8 atoms): 11 s (5×5×5 k-mesh, spin-polarised) and 14 s (384 k-points) on 4 vCPUs (Intel Xeon).", "Our DFT code, r²SCAN relaxation (8 atoms, 5×5×5 k-mesh, 6 steps): 12 s on 4 vCPUs (Intel Xeon).", "Our DFT code, r²SCAN single point with band energies, 2 runs (8 atoms, 5×5×5 k-mesh): 7 s (bands at 59 k-points) and 8 s (bands at 10 k-points) on 4 vCPUs (Intel Xeon).", "Together these used 3.9 vCPU-minutes."]}}